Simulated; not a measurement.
{"formula": "KErW2O8", "space_group": "C2/c", "property": "phonon spectrum", "method": {"name": "harmonic phonons by finite displacements in r²SCAN", "program": "Our DFT code for the forces and phonopy 4.13 for the interpolation, with our own scripts for the force constants and sums", "known_error": "In our tests of r²SCAN on insulators without moments, the highest optical frequency at Γ, without any longitudinal shift, was typically 1.3% from the measured one (91 crystals) and the entropy at 298 K 1.2% (62), with nine in ten within about 6 and 4%, but one soft polar mode was 30% too low."}, "notes": ["The force constants are from frozen waves at 6 distinct wavevectors, on a superlattice that is at least 14 Å across.", "The LO–TO splitting is from Born charges and ε∞ found by perturbation theory in our DFT code with r²SCAN.", "The optical frequencies at Γ are without the shift of the longitudinal modes.", "The sums over the modes are given whether or not the crystal survives to each temperature, and leave out anharmonicity and thermal expansion.", "The sums also lack the part of the 4f electrons that are held in the core.", "An instability between the calculated wavevectors could be missed, as could a weak one to a uniform strain.", "The Debye temperature is that of a Debye spectrum with the same mean frequency, and can lie far from the usual one, which rests on the sound waves.", "The dispersion's lines are in the reciprocal axes of the conventional cell, and run from Γ up to the wave that doubles the primitive cell. A point with * is interpolated, which is least sure for the lowest branches, and can make a real mode imaginary. At ζ = 0 the longitudinal modes have their shift for that direction.", "Wavevectors q are in the reciprocal axes of the conventional cell. After ≡ comes the shortest equivalent one.", "Our tests of these vibrations against measurement had no crystal with a partly filled 4f shell in the core.", "The values leave out spin–orbit coupling.", "The remaining notes are on the crystal's structure and ground state.", "Er is calculated as trivalent, with its 4f electrons held in the core, so their moment and levels are left out. Its PAW file is pslibrary's, regenerated with an added f projector that was set by agreement with VASP.", "The gap in r²SCAN is usually too narrow, but the 4f levels that are left out, above all Pr's and Tb's, can really lie inside a wide gap, and make the real one narrower still.", "The ground state's values with spin–orbit coupling are our DFT code's without it, plus the changes that VASP finds in r²SCAN, since our DFT code can't add it with our PAW files that hold 4f electrons in the core."], "structure": {"cell": {"a": 10.614, "b": 10.287, "c": 7.516, "beta": 130.8}, "sites": [["K", "4e", 0, 0.2006, 0.25], ["Er", "4e", 0, 0.7722, 0.25], ["W", "8f", 0.1974, 0.5005, 0.7361], ["O", "8f", 0.0232, 0.391, 0.9692], ["O", "8f", 0.125, 0.0825, 0.6885], ["O", "8f", 0.1918, 0.4236, 0.4443], ["O", "8f", 0.2235, 0.1579, 0.1231]], "relaxed_in": "r²SCAN", "starting_structure": "a calculated one from the Materials Project"}, "values": {"has_imaginary_modes": false, "highest_frequency_cm-1": 950, "optical_frequencies_at_gamma_cm-1": [69, 88, 97, 101, 102, 109, 111, 111, 113, 120, 128, 130, 141, 148, 154, 154, 159, 167, 177, 180, 188, 194, 202, 218, 224, 234, 236, 261, 265, 282, 284, 285, 299, 300, 304, 318, 326, 345, 350, 351, 370, 371, 378, 398, 407, 418, 426, 434, 438, 449, 461, 527, 530, 605, 623, 679, 684, 732, 755, 762, 772, 775, 776, 810, 838, 884, 915, 928, 941], "highest_longitudinal_frequency_at_gamma_cm-1": 946, "frequencies_at_zone_boundary_cm-1": {"q = (1, 0, 0) ≡ (0, 1, 0)": [24, 56, 76, 77, 96, 97, 98, 104, 114, 117, 119, 130, 131, 137, 143, 144, 150, 153, 157, 164, 167, 176, 184, 187, 191, 196, 198, 213, 236, 242, 259, 261, 266, 296, 302, 307, 311, 312, 322, 322, 340, 350, 355, 375, 383, 384, 398, 402, 418, 429, 436, 436, 444, 450, 528, 532, 618, 632, 670, 712, 732, 738, 738, 761, 787, 809, 814, 887, 889, 934, 943, 946], "q = (1/2, 1/2, 1/2)": [49, 55, 67, 84, 90, 93, 101, 104, 109, 112, 116, 122, 126, 128, 135, 138, 144, 146, 154, 159, 161, 177, 181, 191, 203, 219, 219, 222, 232, 233, 242, 256, 271, 274, 289, 299, 301, 311, 316, 340, 348, 356, 373, 377, 384, 391, 408, 411, 417, 422, 422, 429, 456, 459, 528, 529, 612, 616, 684, 689, 741, 758, 774, 774, 797, 797, 833, 880, 908, 922, 927, 938], "q = (1/2, 1/2, 0)": [51, 56, 60, 82, 86, 100, 102, 103, 106, 113, 119, 122, 125, 125, 137, 139, 147, 156, 157, 164, 173, 174, 183, 187, 194, 199, 204, 218, 241, 242, 251, 261, 274, 288, 296, 297, 307, 314, 319, 322, 326, 337, 362, 377, 382, 391, 404, 413, 415, 431, 437, 439, 441, 463, 528, 533, 613, 677, 683, 691, 739, 740, 762, 772, 787, 787, 818, 861, 910, 919, 931, 950], "q = (1, 0, 1/2)": [68, 68, 86, 86, 87, 87, 97, 97, 111, 111, 116, 116, 124, 124, 135, 135, 150, 150, 154, 154, 172, 172, 200, 200, 207, 207, 214, 214, 227, 227, 261, 261, 277, 277, 292, 292, 304, 304, 324, 324, 338, 338, 377, 377, 399, 399, 407, 407, 422, 422, 433, 433, 457, 457, 534, 534, 610, 610, 682, 682, 746, 746, 778, 778, 794, 794, 853, 853, 914, 914, 943, 943], "q = (0, 0, 1/2)": [74, 74, 79, 79, 86, 86, 101, 101, 106, 106, 117, 117, 129, 129, 139, 139, 144, 144, 154, 154, 173, 173, 176, 176, 204, 204, 225, 225, 234, 234, 246, 246, 273, 273, 284, 284, 302, 302, 328, 328, 344, 344, 366, 366, 402, 402, 409, 409, 421, 421, 432, 432, 452, 452, 530, 530, 645, 645, 700, 700, 740, 740, 775, 775, 798, 798, 843, 843, 911, 911, 931, 931]}, "dispersion_cm-1": {"(ζ, 0, 0)": {"ζ = 0": [0, 0, 0, 69, 88, 97, 101, 102, 109, 111, 113, 116, 120, 128, 130, 148, 154, 154, 159, 164, 167, 177, 180, 188, 194, 202, 218, 224, 234, 236, 261, 267, 282, 284, 285, 299, 300, 305, 318, 326, 345, 351, 354, 370, 378, 392, 398, 407, 418, 434, 438, 449, 453, 461, 527, 531, 623, 679, 684, 697, 733, 755, 762, 772, 776, 797, 810, 838, 915, 928, 931, 941], "ζ = 1/2*": [46, 50, 65, 87, 87, 97, 98, 103, 106, 113, 114, 119, 127, 134, 136, 142, 149, 152, 159, 161, 168, 178, 180, 190, 192, 199, 206, 217, 238, 244, 257, 263, 270, 287, 300, 302, 306, 306, 321, 326, 330, 332, 360, 376, 385, 386, 409, 414, 418, 430, 435, 442, 449, 454, 530, 533, 625, 662, 677, 705, 735, 746, 749, 760, 792, 793, 817, 862, 904, 930, 933, 948], "ζ = 1": [24, 56, 76, 77, 96, 97, 98, 104, 114, 117, 119, 130, 131, 137, 143, 144, 150, 153, 157, 164, 167, 176, 184, 187, 191, 196, 198, 213, 236, 242, 259, 261, 266, 296, 302, 307, 311, 312, 322, 322, 340, 350, 355, 375, 383, 384, 398, 402, 418, 429, 436, 436, 444, 450, 528, 532, 618, 632, 670, 712, 732, 738, 738, 761, 787, 809, 814, 887, 889, 934, 943, 946]}, "(0, ζ, 0)": {"ζ = 0": [0, 0, 0, 69, 88, 97, 101, 102, 109, 111, 111, 113, 120, 128, 130, 141, 148, 154, 159, 165, 167, 177, 185, 188, 202, 218, 222, 224, 235, 236, 261, 265, 282, 284, 292, 299, 300, 304, 318, 331, 345, 350, 351, 370, 371, 378, 398, 407, 418, 426, 434, 438, 449, 498, 527, 531, 605, 672, 679, 684, 732, 755, 762, 775, 776, 804, 810, 878, 884, 915, 941, 946], "ζ = 1/2*": [24, 43, 73, 73, 83, 94, 97, 104, 105, 114, 123, 123, 126, 128, 135, 137, 148, 155, 161, 163, 170, 178, 178, 189, 199, 206, 213, 216, 234, 247, 254, 260, 279, 287, 297, 300, 301, 315, 316, 334, 341, 347, 355, 371, 377, 383, 397, 402, 416, 433, 434, 436, 444, 472, 527, 531, 615, 638, 677, 704, 734, 746, 756, 770, 776, 807, 811, 883, 887, 923, 942, 947], "ζ = 1": [24, 56, 76, 77, 96, 97, 98, 104, 114, 117, 119, 130, 131, 137, 143, 144, 150, 153, 157, 164, 167, 176, 184, 187, 191, 196, 198, 213, 236, 242, 259, 261, 266, 296, 302, 307, 311, 312, 322, 322, 340, 350, 355, 375, 383, 384, 398, 402, 418, 429, 436, 436, 444, 450, 528, 532, 618, 632, 670, 712, 732, 738, 738, 761, 787, 809, 814, 887, 889, 934, 943, 946]}, "(0, 0, ζ)": {"ζ = 0": [0, 0, 0, 69, 88, 97, 102, 102, 109, 111, 113, 113, 120, 128, 130, 147, 148, 154, 154, 163, 167, 177, 180, 191, 194, 202, 218, 224, 234, 236, 261, 282, 282, 284, 285, 299, 300, 305, 318, 326, 345, 350, 351, 370, 378, 398, 407, 411, 418, 433, 438, 441, 449, 461, 527, 531, 623, 667, 679, 684, 755, 762, 762, 772, 776, 810, 819, 838, 908, 915, 928, 941], "ζ = 1/4*": [43, 43, 70, 71, 82, 96, 100, 101, 105, 111, 111, 113, 116, 127, 136, 143, 143, 156, 158, 161, 165, 177, 184, 184, 189, 211, 218, 223, 232, 239, 253, 263, 276, 284, 285, 292, 299, 302, 321, 328, 341, 352, 357, 372, 384, 404, 405, 413, 421, 431, 432, 437, 450, 456, 529, 530, 629, 660, 687, 692, 740, 763, 765, 778, 783, 807, 828, 842, 907, 921, 922, 939], "ζ = 1/2": [74, 74, 79, 79, 86, 86, 101, 101, 106, 106, 117, 117, 129, 129, 139, 139, 144, 144, 154, 154, 173, 173, 176, 176, 204, 204, 225, 225, 234, 234, 246, 246, 273, 273, 284, 284, 302, 302, 328, 328, 344, 344, 366, 366, 402, 402, 409, 409, 421, 421, 432, 432, 452, 452, 530, 530, 645, 645, 700, 700, 740, 740, 775, 775, 798, 798, 843, 843, 911, 911, 931, 931]}}, "density_of_states": {"bin_width_cm-1": 50, "percent_of_modes": [1, 8, 15, 10, 8, 8, 8, 6, 9, 2, 3, 0, 2, 3, 3, 5, 3, 2, 5, 0]}, "mean_frequency_cm-1": 368, "mean_frequency_by_element_cm-1": {"K": 129, "Er": 133, "W": 204, "O": 469}, "debye_temperature_of_the_mean_frequency_K": 707, "widest_gap_cm-1": 68, "branch_groups": [{"branches": 54, "range_cm-1": [0, 498], "kinetic_energy_percent": {"O": 57, "W": 21, "Er": 11, "K": 11}}, {"branches": 2, "range_cm-1": [526, 535], "kinetic_energy_percent": {"O": 100}}, {"branches": 4, "range_cm-1": [603, 720], "kinetic_energy_percent": {"O": 95}}, {"branches": 12, "range_cm-1": [732, 950], "kinetic_energy_percent": {"O": 94}}], "zero_point_energy_meV_per_atom": 68.5, "vibrational_free_energy_meV_per_atom": {"50 K": 68, "100 K": 66, "200 K": 56, "298 K": 37, "600 K": -54, "1000 K": -229}, "vibrational_entropy_J_per_K_mol_atoms": {"50 K": 1.7, "100 K": 6.0, "200 K": 14.3, "298 K": 21.1, "600 K": 35.9, "1000 K": 47.9}, "isochoric_heat_capacity_J_per_K_mol_atoms": {"50 K": 3.7, "100 K": 8.9, "200 K": 15.3, "298 K": 18.8, "600 K": 22.8, "1000 K": 24.1}, "isochoric_specific_heat_at_298_K_J_per_g_K": 0.321, "mean_on_site_force_constant_N_per_m": {"K": 41, "Er": 220, "W": 824, "O": 263}, "rms_displacement_along_one_axis_at_298_K_Å": {"K": 0.118, "Er": 0.071, "W": 0.064, "O": 0.089}, "rms_displacement_along_one_axis_at_0_K_Å": {"K": 0.06, "Er": 0.031, "W": 0.027, "O": 0.056}, "rms_displacement_by_axis_at_298_K_Å": {"K": {"a": 0.124, "b": 0.115, "c": 0.126}, "Er": {"a": 0.084, "b": 0.063, "c": 0.068}, "W": {"a": 0.068, "b": 0.065, "c": 0.065}, "O": {"a": 0.094, "b": 0.088, "c": 0.089}}}, "ground_state": {"method": "r²SCAN", "program": "our DFT code", "energy_above_hull_meV_per_atom": 0, "magnetic_order_without_4f_moments": "none"}, "notes_on_the_results": {"notes": ["The zone's boundary is listed only where a wave doubles the cell. The softest mode there has 49% of its kinetic energy on W, 33% on Er and 17% on O, and moves the atoms mostly along a. O moves furthest."]}, "run_times": {"this_property": ["Our DFT code, r²SCAN single point (24 atoms, 4×4×4 k-mesh): 23 s on 4 vCPUs (AMD EPYC).", "Our DFT code, r²SCAN single point, 167 runs: from 9 s (24 atoms, 4×4×4 k-mesh) to 50 s (48 atoms, 32 k-points) on 16 vCPUs, summing to 78 min.", "Our DFT code, r²SCAN DFPT permittivity and Born charges with their ground state (24 atoms, 3×3×3 k-mesh, 4×4×4 k-mesh for the field's response in a reduced basis): 3.4 min on 16 vCPUs (AMD EPYC).", "phonopy, phonon spectrum and thermal properties from given force constants (24 atoms): 10 s on 4 vCPUs (Intel Xeon).", "phonopy, phonon density of states from given force constants (24 atoms): 5 s on 4 vCPUs (Intel Xeon).", "phonopy, phonon dispersion from given force constants (24 atoms): 2 s on 4 vCPUs (Intel Xeon).", "Together these used 22 vCPU-hours."]}}